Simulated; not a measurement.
{"formula": "TlAg2MnCl6", "space_group": "P1", "property": "plasma frequency and Fermi velocity", "method": {"name": "r²SCAN+U+rVV10 (U = 1.7 eV on Mn)", "program": "The DFT code and BoltzTraP2 26.3.1", "known_error": "In our tests on 28 metals, its plasma frequencies missed the measured ones by 13% in the median and were mostly too high, most of all in the magnets Fe and FeSn, at 1.7 and 2.6 times the measured."}, "notes": ["BoltzTraP2 interpolated the bands from 1276 irreducible k-points. The sums over the Fermi surface are at 300 K, without spin–orbit coupling. The plasma frequency is Drude's, unscreened. All electrons are taken to have one mean free path λ, which isn't calculated. Correlations that make electrons heavier are left out.", "These figures depend on the U, and this method can leave a real Mott insulator metallic.", "These are the figures of the magnetic order that is given, and can change much with that order.", "The remaining notes are on the crystal's structure and ground state.", "r²SCAN+U+rVV10 can choose the wrong magnetic order, or give one to a crystal that really has none."], "caution": "Some of these results are doubtful; see the notes after them.", "values": {"plasma_frequency_eV": 0.59, "rms_fermi_velocity_1e5_m_per_s": 1.56, "resistivity_times_mean_free_path_1e-16_ohm_m2": 237, "lowest_plasma_frequency_eV": 0.53, "highest_plasma_frequency_eV": 0.67, "resistivity_times_mean_free_path_along_best_axis_1e-16_ohm_m2": 194, "resistivity_times_mean_free_path_along_worst_axis_1e-16_ohm_m2": 285, "spin_polarisation_of_current_percent": 91}, "structure": {"cell": {"a": 6.741, "b": 7.316, "c": 6.686, "alpha": 90.76, "beta": 118.62, "gamma": 117.26}, "sites": [["Tl", "1a", 0, 0, 0], ["Ag", "1a", 0.4046, 0.6031, 0.2017], ["Ag", "1a", 0.4422, 0.1606, 0.7101], ["Mn", "1a", 0.0531, 0.59, 0.5241], ["Cl", "1a", 0.3403, 0.8623, 0.3844], ["Cl", "1a", 0.2439, 0.3886, 0.4491], ["Cl", "1a", 0.4644, 0.8401, 0.9353], ["Cl", "1a", 0.6002, 0.3896, 0.1288], ["Cl", "1a", 0.9423, 0.8777, 0.5314], ["Cl", "1a", 0.9001, 0.3823, 0.7696]], "relaxed_in": "r²SCAN+U+rVV10 (U = 1.7 eV on Mn)", "starting_structure": "a calculated one from the Alexandria database"}, "ground_state": {"method": "r²SCAN+U+rVV10", "program": "dft", "energy_above_hull_meV_per_atom": 57, "magnetic_order": "ferromagnetic"}, "notes_on_the_results": {"notes": ["The plasma frequency is 0.67 eV at 18° from the normal to the ab plane, 0.58 at 5° from [1−1−1] and 0.53 at 12° from [110], with a root mean square of 0.59.", "The resistivity times λ is 194 × 10⁻¹⁶ Ω m² at 21° from [101], 251 at 10° from [1−1−1] and 285 at 14° from [110], with a harmonic mean of 237.", "The mean plasma frequency is 0.58 eV for the majority spin and 0.12 eV for the minority spin, which add in squares. In these sums the two spins have 0.12 and 0.01 states per eV and atom, with root-mean-square velocities of 1.62 and 0.98 × 10⁵ m/s. With one relaxation time, the current's spin polarisation is 91%, in favour of the majority spin.", "In this method it has few carriers, whose number rests on a slight overlap of the bands, so these figures are only rough.", "The remaining notes are on the crystal's structure and ground state.", "The crystal's relaxation moved far from the starting structure.", "The crystal comes out as a metal with its U, which suits insulators: a U favours moments, and an order of charges or orbitals that would open a gap can be missed."]}, "run_times": {"this_property": ["r²SCAN+U+rVV10 single point with band energies, 7 runs (10 atoms, 384 k-points, spin-polarised): from 64 s (bands at 425 k-points) to 2.9 min (bands at 320 k-points) on 16 vCPUs (Intel Xeon), summing to 16 min.", "BoltzTraP2, band interpolation and Boltzmann transport, 3 runs (10 atoms, 5 bands): from 3 s (172 irreducible k-points) to 7 s (1,276 irreducible k-points) on 4 vCPUs (AMD EPYC), summing to 13 s.", "Together these used 4.2 vCPU-hours."]}}